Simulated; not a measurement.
{"formula": "Ca2RhTiO6", "space_group": "P2_1/c", "property": "lattice thermal conductivity", "of": {"temperature_K": 300}, "method": {"name": "the phonons' Boltzmann equation with three-phonon, four-phonon and isotope scattering but none by electrons or spins, and wave-like tunnelling between branches, on forces from r²SCAN", "program": "The DFT code, phono3py 4.13 and FourPhonon 1.3, with our own scripts for the force constants", "known_error": "In our test on six metals, against the lattice's part in published calculations that have the electrons' scattering, three came within 15% and three were about 2 to 4 times too high, and four carbides and nitrides that we checked for their high values were 4 to 9 times too high."}, "notes": ["The crystal is taken as perfectly ordered, and any mixing of its elements on one kind of site, as in a solid solution, would usually lower the conductivity, and greatly if their masses differ widely.", "The conductivity is a mean over directions, for the perfect lattice as it is at 0 K, whether or not that survives to this temperature.", "The force constants were fitted to the forces in 70 randomly displaced supercells, without the long-range forces of Born charges, which need a gap.", "The forces are those of the ferromagnetic state that was calculated, at 0 K. Heat that the spins carry is left out, and so is their scattering of phonons. That scattering would lower the lattice's part, above all where the spins are disordered.", "In r²SCAN the crystal has no gap, or one of under 0.1 eV. Heat that electrons carry, which is most of a good metal's, is left out, and so is their scattering of phonons. In our test, InAs, InSb and black phosphorus, whose calculated gaps are under 0.1 eV, came within 13% of their measured conductivities. Cu, TiC and θ-TaN came within 15% of the lattice's part in published calculations that have that scattering, but W was 4 times as high. Al was about 2 to 3.5 times as high as published even without it. TiN, HfN, TaC and NbC, which were checked for their high values, were 4 to 9 times as high as published lattice parts.", "The strongest bonds set the cubic forces' share, which says little of a loosely held atom.", "The carriers' medians are weighted by the heat that each mode carries, and that of the free path needn't be the product of the other two. These medians follow whichever modes still carry the heat, so more scattering can raise them.", "Branches are counted from the lowest at each wavevector.", "The phonons' mesh has 315 wavevectors, and a listed mode's share of the heat is that of all its equivalent wavevectors together. The modes nearest Γ also stand for the longer waves that the mesh misses, so their shares, and those of the lowest frequencies, depend on the mesh.", "Tunnelling between branches is in the conductivity, and is left out of the shares of the heat and of the medians.", "An element's sites are numbered in the order in which the structure lists them.", "The heat capacity and the diffusivity too are the vibrations' alone.", "The supercells' electrons are smeared by 0.2 eV, which weakens any anomaly that comes from the Fermi surface.", "Wavevectors q are in the reciprocal axes of the conventional cell.", "The remaining notes are on the crystal's structure and ground state.", "Without a U, r²SCAN can turn an insulating oxide or halide with moments into a metal.", "r²SCAN can give a metal moments that are too large, or that the real one lacks, and can choose the wrong order."], "caution": "The crystal's structure or ground state is in some doubt; see the notes after the results.", "values": {"conductivity_W_per_m_K": 6.4, "conductivity_by_axis_W_per_m_K": {"a": 6.0, "b": 6.0, "c": 6.8}, "principal_conductivities_W_per_m_K": [5.9, 6.0, 7.3], "isotopically_pure_conductivity_W_per_m_K": 6.4, "conductivity_in_100_nm_grains_W_per_m_K": 4.5, "conductivity_by_axis_within_one_100_nm_grain_W_per_m_K": {"a": 4.2, "b": 4.3, "c": 4.7}, "frequency_below_which_heat_is_carried_in_100_nm_grains_cm-1": {"50%": 99, "90%": 218}, "percent_of_heat_by_the_lowest_three_branches_in_100_nm_grains": 66, "lattice_thermal_diffusivity_mm2_per_s": 2.2, "isochoric_heat_capacity_MJ_per_m3_K": 2.93, "heat_carriers": {"median_free_path_nm": 37, "median_speed_km_per_s": 4.0, "median_lifetime_ps": 7.2, "percent_of_heat_capacity_that_carries_half_the_heat": 0.56}, "frequency_below_which_heat_is_carried_cm-1": {"50%": 84, "90%": 200}, "percent_of_heat_by_frequency_cm-1": {"0 to 50": 16, "50 to 75": 29, "75 to 100": 20, "100 to 125": 12, "125 to 150": 7, "150 to 175": 3, "175 to 200": 3, "200 to 225": 4, "225 to 250": 2, "over 250": 4}, "percent_of_heat_by_branch": {"1": 24, "2": 23, "3": 28, "4": 4, "5": 4, "6": 1, "7 to 60": 17}, "modes_that_carry_the_most_heat": [{"branch": 3, "at": "q = (1/9, 0, 0)", "equivalent_wavevectors": 2, "frequency_cm-1": 65, "speed_km_per_s": 7.6, "lifetime_ps": 23, "percent_of_heat": 4.7}, {"branch": 3, "at": "q = (1/9, 0, −1/5)", "equivalent_wavevectors": 2, "frequency_cm-1": 60, "speed_km_per_s": 7.4, "lifetime_ps": 24, "percent_of_heat": 4.3}, {"branch": 3, "at": "q = (0, 1/7, 1/5)", "equivalent_wavevectors": 4, "frequency_cm-1": 99, "speed_km_per_s": 7.7, "lifetime_ps": 11, "percent_of_heat": 4.0}, {"branch": 3, "at": "q = (0, 1/7, 0)", "equivalent_wavevectors": 2, "frequency_cm-1": 67, "speed_km_per_s": 7.4, "lifetime_ps": 14, "percent_of_heat": 3.2}, {"branch": 3, "at": "q = (1/9, 1/7, −1/5)", "equivalent_wavevectors": 4, "frequency_cm-1": 94, "speed_km_per_s": 7.4, "lifetime_ps": 7.2, "percent_of_heat": 2.5}, {"branch": 3, "at": "q = (0, 0, 1/5)", "equivalent_wavevectors": 2, "frequency_cm-1": 72, "speed_km_per_s": 7.8, "lifetime_ps": 11, "percent_of_heat": 2.4}, {"branch": 3, "at": "q = (1/9, 1/7, 0)", "equivalent_wavevectors": 4, "frequency_cm-1": 94, "speed_km_per_s": 7.2, "lifetime_ps": 7.0, "percent_of_heat": 2.3}, {"branch": 1, "at": "q = (0, 0, 1/5)", "equivalent_wavevectors": 2, "frequency_cm-1": 39, "speed_km_per_s": 4.3, "lifetime_ps": 35, "percent_of_heat": 2.3}], "heat_capacity_weighted_anharmonic_linewidth_percent_of_frequency": 2.5, "cubic_forces_at_classical_thermal_displacements_percent_of_harmonic": 16, "four_phonon_percent_of_heat_carrying_phonons_scattering": 7, "tunnelling_percent_of_conductivity": 10}, "structure": {"cell": {"a": 5.36, "b": 5.476, "c": 9.315, "beta": 125.03}, "sites": [["Ca", "4e", 0.2388, 0.0488, 0.7497], ["Rh", "2a", 0, 0, 0], ["Ti", "2d", 0.5, 0, 0.5], ["O", "4e", 0.1645, 0.2045, 0.458], ["O", "4e", 0.2542, 0.7101, 0.4564], ["O", "4e", 0.334, 0.0206, 0.2524]], "relaxed_in": "r²SCAN", "starting_structure": "a calculated one from the Alexandria database"}, "ground_state": {"method": "r²SCAN", "program": "dft", "energy_above_hull_meV_per_atom": 22, "magnetic_order": "ferromagnetic"}, "notes_on_the_results": {"notes": ["The direction of the lowest principal value lies 5° from a.", "The conductivity would be 7% higher without four-phonon scattering, and unchanged in the relaxation-time approximation.", "Our own correction for the longest sound waves, which phono3py's mesh samples poorly, gives 16% of the conductivity.", "The grains' walls are taken to scatter every phonon. The conductivity in grains includes 0.65 W/(m K) of tunnelling, which was calculated again with the walls' scattering added to the modes' widths. The values by axis within one grain include tunnelling.", "Tunnelling isn't calculated again for the mean values without four-phonon scattering and with one isotope of each element, but is held at 0.65 W/(m K).", "By the fitted force constants, the lowest optical mode at Γ is 122 cm⁻¹, with 36% of its kinetic energy on Ca, 28% on Rh, 24% on O (13% on O2 and 11% on O1) and 12% on Ti; and the lowest mode of the waves that double the cell, at q = (0, 0, 1/2), is 88 cm⁻¹, moving the atoms mostly along a, with 31% of its kinetic energy on Rh, 28% on O (11% on O2), 25% on Ca and 16% on Ti. A mode can be low because its atoms are heavy, so these shares needn't show which atom is held most loosely.", "A separate calculation of its harmonic spectrum, by frozen waves, found no imaginary mode at its own wavevectors.", "The remaining notes are on the crystal's structure and ground state.", "The ground state leaves out spin–orbit coupling, which is strong on Rh, and can change or remove the moments, and with them the order and any gap."]}, "run_times": {"this_property": ["Drawing of randomly displaced supercells: 2 s on 4 vCPUs (AMD EPYC).", "r²SCAN single point, 74 runs (spin-polarised): from 62 s (60 atoms, 30 k-points) to 8.5 min (100 atoms, 48 k-points) on 16 vCPUs, summing to 3.6 h.", "phono3py and FourPhonon, phonon Boltzmann transport with three-phonon scattering and randomly sampled four-phonon processes, after a fit of force constants to given forces (20 atoms, 315 three-phonon q-points): 6.5 min on 16 vCPUs (AMD EPYC).", "Together these used 59 vCPU-hours."]}}